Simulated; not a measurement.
{"formula": "Y3Ru3Zn8", "space_group": "Immm", "property": "relaxed structure and formation energy", "method": {"name": "r²SCAN", "program": "dft", "known_error": "On alloys and other crystals with few anions or none in our tests, it missed measured formation enthalpies by 0.05 eV per atom and volumes by 1.5% on average. Its competing phases and elements may have used any of our builds. Put on one zero, their energies agreed within 0.13 meV per atom in nine of ten, but about one magnetic run in fifty ended in another state."}, "notes": ["A learned potential took the relaxation's first steps, and DFT finished it. No distortion of lower symmetry was looked for, except any that an order of spins or orbitals brings, so the crystal may be unstable against one.", "The hull is built from a list of measured and predicted phases of these elements, in the same method. Most of those were relaxed by a learned potential and then loosely by DFT, which in a few left the potential's cell as it was.", "In our tests the cohesive energies of 22 transition metals missed by 0.4 eV per atom on average, and a compound carries its elements' errors in proportion.", "The states at the Fermi level are averaged over about 0.1 eV.", "A label such as Y1 counts that element's sites, in the structure's order.", "The formation energy is relative to hcp Y (ferromagnetic in r²SCAN, unlike the real metal; the moments lower that metal by about 40 meV per Y atom), hcp Ru and hcp Zn.", "Our list of phases has no other structure of this formula, so none was compared."], "values": {"formation_energy_eV_per_atom": -0.332, "energy_above_hull_meV_per_atom": 23, "cohesive_energy_eV_per_atom": 3.41, "band_gap_eV": 0.0, "states_at_fermi_level_per_eV_per_atom": 0.47, "unenhanced_sommerfeld_coefficient_mJ_per_K2_per_mol_of_atoms": 1.12, "density_g_per_cm3": 7.55, "volume_Å3_per_atom": 17.18, "magnetic_order": "none", "dimensions_of_bonding": 3, "is_polar": false, "nearest_neighbours_Å": {"Zn–Zn": 2.49, "Ru–Zn": 2.56, "Y–Ru": 2.94, "Y–Zn": 3.01}, "neighbours": {"Y1": "12 Zn (4 at 3.01 and 8 at 3.15 Å)", "Y2": "4 Ru (2 at 2.94 and 2 at 3.27 Å) and 12 Zn at 3.02 to 3.33 Å", "Ru1": "4 Zn at 2.56 Å, 4 Ru at 2.64 Å and 4 Y at 3.27 Å", "Ru2": "6 Zn (2 at 2.56 and 4 at 2.71 Å), 3 Ru (2 at 2.64 and 1 at 3.14 Å) and 2 Y at 2.94 Å", "Zn1": "3 Zn (2 at 2.49 and 1 at 2.79 Å), 3 Ru (1 at 2.56 and 2 at 2.71 Å) and 4 Y (1 at 3.01, 2 at 3.02 and 1 at 3.33 Å) [1 more Zn at 3.27 Å]", "Zn2": "4 Zn (2 at 2.49, 1 at 2.54 and 1 at 2.79 Å), 1 Ru at 2.56 Å and 5 Y (2 at 3.09, 2 at 3.15 and 1 at 3.27 Å)"}, "shortest_distances_of_other_pairs_Å": {"Y–Y": 3.8}, "lowest_mixture_of_other_formulas": [{"formula": "Y2RuZn4", "space_group": "P4/nmm", "share_of_atoms": 0.5, "formation_energy_eV_per_atom": -0.427, "structure_is_by_analogy": true}, {"formula": "YRuZn4", "space_group": "F-43m", "share_of_atoms": 0.429, "formation_energy_eV_per_atom": -0.33, "structure_is_from": "Alexandria"}, {"formula": "Ru", "share_of_atoms": 0.071}], "energy_above_that_mixture_meV_per_atom": 23}, "structure": {"cell": {"a": 4.254, "b": 8.994, "c": 12.569}, "sites": [["Y", "2a", 0, 0, 0], ["Y", "4i", 0, 0, 0.3026], ["Ru", "2d", 0.5, 0, 0.5], ["Ru", "4h", 0, 0.1744, 0.5], ["Zn", "8l", 0, 0.2806, 0.1301], ["Zn", "8l", 0, 0.3589, 0.3449]], "relaxed_in": "r²SCAN", "before_relaxation": {"source": "a calculated one from the Alexandria database", "space_group": "Immm", "cell": {"a": 4.29, "b": 9.134, "c": 12.643}, "sites": [["Y", "2a", 0, 0, 0], ["Y", "4i", 0, 0, 0.3041], ["Ru", "2d", 0.5, 0, 0.5], ["Ru", "4h", 0, 0.1736, 0.5], ["Zn", "8l", 0, 0.2805, 0.1303], ["Zn", "8l", 0, 0.3604, 0.3453]]}}, "notes_on_the_results": {"notes": ["No lower state came from starting with parallel or opposed spins."]}, "run_times": {"relaxation_and_ground_state": ["The learned potential PET-MAD, first guess at the structure, which DFT may not use (14 atoms): 15 s on 4 vCPUs (AMD EPYC).", "r²SCAN single point, 9 runs (14 atoms): from 12 s (135 k-points, light settings) to 49 s (135 k-points, spin-polarised, light settings) on 4 vCPUs (AMD EPYC), summing to 3.6 min.", "r²SCAN single point, 4 runs: from 11 s (14 atoms, 400 k-points) to 46 s (28 atoms, 72 k-points, spin-polarised, light settings) on 16 vCPUs (AMD EPYC), summing to 2.2 min.", "r²SCAN relaxation (14 atoms, 189 k-points, 5 steps): 14 s on 16 vCPUs (AMD EPYC).", "r²SCAN single point with band energies (14 atoms, 288 k-points, bands at 166 k-points): 21 s on 16 vCPUs (AMD EPYC).", "Together these used 61 vCPU-minutes."]}}